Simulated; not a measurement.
{"material": "amorphous P₁₀As₈Se₆₆Te₁₆", "family": "selector and phase-change alloys", "design": {"base": "Se", "second": "As", "second_percent": 8, "third": "P", "third_percent": 10, "fourth": "Te", "fourth_percent": 16}, "nominal_atomic_percent": {"As": 8.0, "P": 10.0, "Se": 66.0, "Te": 16.0}, "method": "One cell of this glass, which learned potentials quenched from the melt and DFT then relaxed. One cell's values scatter about the glass's. The melts were cooled under a load, which was chosen to bring six trial glasses near their measured densities. So fast a quench leaves more disorder than a real glass has, and the composition may really crystallise or unmix. VASP then calculated the cells in r²SCAN+rVV10 at one k-point, without spin. A cell counts as relaxed if no force is over 0.15 eV/Å. A learned potential proposes how the ions follow a strain or a field, and directions in which it slides are pinned. That can leave one cell's modulus a fifth too high. The moduli are Voigt's averages, an upper bound. Neighbours are counted within 0.4 Å of the sum of their covalent radii but not across four-membered rings, and their means are over the atoms. The mean bond length averages each kind of bond's median. The formation energy is from the elements' crystals and molecules, whose runs had their own cutoff and k-meshes, with no correction. The electrons' responses are plain r²SCAN's. The spectrum is of independent electrons on a finer mesh, with the empty bands raised by HSE06's shift. Tauc's line is fitted where α is 100,000 to 400,000 per cm. The index is at 1550 nm, from that spectrum alone. The index leaves out the defects' absorption, below the Tauc gap or under 0.25 eV in r²SCAN. A nearly gapless cell's index can be a fifth from the others'.", "check_against_measurements": {"summary": "Against measurements on chalcogenide films and glasses, this method's mean error, and its root-mean-square error in a change, were: density 3% low and 4% (32 cases, and 1 with no value); Young's modulus 14% low and 20% (32 cases); index 7% high and 11% (18 cases); dielectric constant κ 4% high and 24% (8 cases, and 2 with no value); Tauc gap 22% low and 29% (27 cases). Over amorphous materials of all sorts, they were 1% high and 2% for 50 bond lengths, and 1% high and 13% for 53 coordination numbers. Between like materials the Tauc gap did no better than predicting no change. There were too few cases to judge dielectric constant κ. No formation energy or thermal conductivity was compared.", "properties": {"density": {"bar": "met", "least_change_taken_as_resolved": "10%"}, "Young's modulus": {"bar": "missed, with an error in a change of 20%, against a bar of 13% and 44% for predicting no change", "least_change_taken_as_resolved": "22%"}, "refractive index": {"bar": "missed, with an error in a change of 11%, against a bar of 3.5% and 22% for predicting no change", "least_change_taken_as_resolved": "13%"}, "mean bond length": {"bar": "missed, with an error in a change of 2.7% among films, against a bar of 2% and 22% for predicting no change", "least_change_taken_as_resolved": "4%"}, "mean coordination number": {"bar": "missed, with an error in a change of 13% (15% among films), against a bar of 10% and 69% for predicting no change", "least_change_taken_as_resolved": "17%"}}, "failed": {"Tauc gap, between like materials": "an error in a change of 29%, against a bar of 9% and 24% for predicting no change"}}, "atoms_in_the_cell": {"As": 8, "P": 10, "Se": 66, "Te": 16}, "density_g_per_cm3": 4.369, "youngs_modulus_gpa": 15.179, "mean_coordination": 2.2, "mean_bond_length_angstrom": 2.424, "formation_energy_ev_per_atom": 0.048, "bulk_modulus_gpa": 13.0, "shear_modulus_gpa": 5.814, "failures": [], "structure_from_the_learned_potential": {"cubic_cell_side_angstrom": 14.48, "positions_angstrom": {"As": [[8.862, 13.856, 11.974], [3.266, 3.554, 12.532], [13.908, 5.795, 7.072], [12.015, 9.067, 3.978], [5.75, 2.809, 10.147], [14.338, 7.758, 1.737], [3.821, 4.748, 7.584], [11.056, 11.355, 13.457]], "P": [[2.547, 11.275, 10.78], [10.139, 9.521, 7.017], [0.104, 3.081, 4.639], [7.738, 6.407, 12.113], [1.113, 7.887, 9.271], [11.276, 3.589, 4.179], [13.377, 13.284, 1.165], [2.128, 1.064, 6.695], [8.285, 8.518, 9.521], [13.755, 10.057, 11.501]], "Se": [[9.953, 1.227, 10.799], [3.169, 12.067, 6.28], [8.383, 8.537, 11.87], [5.435, 6.282, 12.04], [4.554, 11.575, 4.448], [2.04, 8.636, 1.239], [0.547, 3.675, 6.834], [13.293, 12.33, 13.579], [0.19, 12.081, 4.35], [13.719, 5.29, 12.993], [1.112, 2.398, 12.001], [0.169, 8.234, 12.53], [4.117, 0.43, 2.392], [10.323, 12.077, 11.286], [12.395, 12.172, 7.631], [0.613, 14.206, 9.593], [0.845, 0.023, 0.851], [5.604, 10.907, 8.598], [2.175, 8.014, 11.312], [9.142, 12.744, 5.86], [4.863, 1.782, 12.144], [5.944, 5.666, 8.269], [0.538, 5.426, 1.953], [14.208, 11.357, 2.172], [1.534, 1.24, 4.515], [11.027, 7.262, 2.564], [4.486, 5.206, 3.21], [4.808, 11.037, 10.921], [3.987, 14.238, 6.67], [12.608, 5.347, 4.205], [2.339, 11.416, 13.055], [5.074, 8.214, 5.871], [8.258, 6.105, 14.256], [9.355, 14.261, 4.023], [0.301, 5.805, 9.399], [6.414, 0.622, 9.359], [2.371, 8.342, 7.632], [0.437, 14.096, 7.252], [5.607, 13.267, 13.666], [8.527, 2.469, 2.357], [11.872, 8.266, 6.225], [10.252, 9.002, 1.112], [11.645, 5.191, 7.69], [12.644, 1.832, 4.701], [10.525, 8.867, 9.194], [7.16, 11.502, 13.786], [12.123, 0.799, 11.592], [14.313, 3.158, 13.829], [10.717, 3.511, 1.957], [8.871, 10.316, 2.468], [3.314, 3.274, 0.416], [5.001, 3.127, 6.217], [2.804, 13.496, 10.11], [8.543, 5.098, 10.629], [8.365, 8.18, 6.51], [14.277, 8.287, 4.095], [13.927, 9.456, 9.28], [9.495, 3.51, 5.316], [7.831, 10.79, 9.291], [6.141, 4.578, 4.785], [9.719, 14.218, 14.213], [7.902, 1.352, 7.652], [11.812, 9.246, 12.42], [3.487, 3.064, 9.293], [2.867, 6.314, 4.492], [6.15, 0.792, 3.591]], "Te": [[6.72, 10.146, 5.712], [7.44, 13.223, 2.688], [9.895, 14.184, 7.873], [2.662, 5.973, 0.591], [5.74, 9.491, 14.366], [7.566, 2.209, 0.034], [11.709, 1.487, 14.009], [4.481, 12.613, 1.447], [11.402, 5.08, 11.854], [6.128, 4.585, 0.262], [5.131, 7.516, 9.784], [12.077, 3.609, 9.619], [12.183, 12.26, 5.172], [1.795, 14.032, 12.974], [3.438, 8.823, 3.932], [6.518, 9.206, 2.605]]}}, "structure_relaxed_by_dft": {"cubic_cell_side_angstrom": 14.584, "positions_angstrom": {"As": [[8.985, 13.913, 12.032], [3.212, 3.752, 12.668], [14.174, 5.657, 7.103], [12.338, 8.872, 4.096], [5.586, 2.917, 10.221], [0.234, 8.306, 1.705], [3.605, 4.778, 7.631], [10.983, 11.287, 13.61]], "P": [[2.489, 11.484, 10.988], [10.357, 9.39, 6.678], [0.21, 2.919, 4.702], [7.912, 6.568, 11.716], [1.098, 7.92, 9.368], [11.499, 3.622, 4.121], [13.147, 13.356, 1.354], [2.109, 0.852, 6.824], [8.182, 8.798, 9.184], [13.775, 10.025, 11.691]], "Se": [[10.219, 1.144, 10.931], [3.064, 12.004, 6.114], [8.252, 8.808, 11.494], [5.636, 6.238, 12.053], [4.471, 11.783, 4.268], [2.429, 9.209, 1.392], [0.69, 3.485, 6.903], [13.268, 12.087, 14.051], [14.174, 11.997, 4.818], [13.553, 5.182, 13.25], [1.066, 2.421, 12.341], [0.149, 8.211, 12.66], [4.432, 0.903, 2.377], [10.411, 12.07, 11.406], [12.194, 12.285, 8.059], [0.606, 14.371, 9.802], [0.7, 14.284, 1.141], [5.191, 10.904, 8.784], [2.16, 8.037, 11.416], [8.83, 12.999, 6.112], [4.781, 1.957, 12.295], [5.795, 5.704, 8.168], [0.812, 5.974, 1.358], [13.776, 11.444, 2.57], [1.511, 0.965, 4.639], [11.306, 7.214, 2.681], [4.874, 5.302, 3.249], [4.726, 11.064, 11.14], [3.902, 14.063, 6.91], [12.955, 5.275, 4.088], [2.195, 11.497, 13.256], [5.201, 8.503, 6.056], [8.817, 6.333, 13.797], [9.493, 14.116, 4.097], [0.37, 5.795, 9.449], [6.227, 0.768, 9.34], [2.297, 8.48, 7.723], [0.424, 14.038, 7.475], [5.709, 13.35, 13.609], [8.84, 2.465, 2.339], [12.04, 7.956, 6.303], [10.42, 9.055, 1.315], [11.948, 4.916, 7.672], [12.77, 1.829, 4.788], [10.403, 9.437, 8.948], [7.231, 11.622, 14.091], [12.349, 0.531, 11.735], [14.342, 3.1, 14.162], [11.034, 3.5, 1.898], [8.886, 10.311, 2.536], [3.49, 3.76, 0.447], [4.634, 3.086, 6.172], [2.781, 13.73, 10.46], [8.682, 5.428, 10.124], [8.536, 8.357, 6.035], [0.078, 8.252, 4.131], [13.999, 9.461, 9.444], [9.672, 3.621, 5.196], [7.519, 11.021, 8.925], [6.188, 4.402, 5.036], [9.757, 14.186, 14.299], [7.904, 1.657, 7.892], [11.806, 9.207, 12.543], [3.306, 3.198, 9.451], [3.056, 6.294, 4.348], [6.44, 0.923, 3.688]], "Te": [[6.664, 10.392, 5.342], [7.47, 13.343, 2.721], [9.702, 14.445, 8.113], [3.192, 6.344, 0.491], [5.908, 9.478, 14.477], [7.849, 2.406, 0.005], [11.857, 1.27, 14.107], [4.472, 13.232, 1.301], [11.515, 4.73, 11.826], [6.894, 4.984, 0.229], [5.089, 7.454, 9.837], [12.42, 3.346, 9.589], [11.706, 11.923, 5.717], [1.582, 14.139, 13.304], [3.505, 8.856, 3.967], [6.616, 8.987, 2.583]]}}, "run_times": ["melt and quench on a learned NEP in LAMMPS, and an anneal on PET-MAD-S 1.6, 6 runs (100 atoms): 688 to 1,345 s each on 4 vCPUs (AMD EPYC, Intel Xeon).", "r²SCAN+rVV10 relaxation in VASP, 6 runs (100 atoms): 894 to 1,771 s each on 16 vCPUs (AMD EPYC).", "r²SCAN response to a field in VASP, 4 runs (100 atoms): 1,353 to 6,742 s each on 16 vCPUs (AMD EPYC, Intel Xeon).", "r²SCAN+rVV10 force constants in VASP, 3 runs (100 atoms): 607 to 935 s each on 16 vCPUs (AMD EPYC).", "r²SCAN+rVV10 elastic constants in VASP, 6 runs (100 atoms): 871 to 1,468 s each on 16 vCPUs (AMD EPYC, Intel Xeon).", "HSE06 levels in VASP, 4 runs (100 atoms): 235 to 352 s each on 16 vCPUs (AMD EPYC).", "r²SCAN optical spectrum in VASP, 4 runs (100 atoms): 544 to 699 s each on 16 vCPUs (AMD EPYC, Intel Xeon)."]}